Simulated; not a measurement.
{"film": "amorphous Ga₂O₃", "defect": "none", "method": "Plane-wave PAW DFT in VASP 6.6.1, with the potentials In_d, Ga_d_GW, Zn, O and H, at 450 eV, in a periodic amorphous cell of about 72 metal atoms, made self-consistent at the one k-point (¼, ¼, ¼). Each run begins with a rough one in PBEsol, which in a charged cell gives a BRMIX warning, as it starts from neutral atoms. Every run is a single point at a structure that r²SCAN relaxed in our DFT code, in a cell that a learned potential had quenched. r²SCAN and LAK are meta-GGAs, and HSE06 is a screened hybrid. A shift is a core electron's binding energy, as XPS sees it, less its element's mean in the perfect cell. An initial-state shift has no hole, and is that of the depth of r²SCAN's 1s level, for the metals too. A shift with the hole comes from the cost in total energy of taking an electron from one atom's O 1s, In 3d, Ga 2p or Zn 2p shell and out of the cell, while the valence electrons relax, without spin, and the atoms and the other core electrons are held. That cost less the 1s level's depth is set against its mean over eight O, or two atoms of that metal, drawn at random from the perfect cell, and the difference is added to the initial-state shift. So a cell's drawn atoms of one element have the same mean shift in every method, and the methods' agreement on the metals is partly by construction. The crystals were relaxed in r²SCAN in VASP, and then run likewise. In, Ga and Zn count as bonded to O within 2.65, 2.35 and 2.5 Å, and to H within 2.45, 2.2 and 2.25, and H to O within 1.3.", "film's_making": "The film is modelled by 8 cubic, periodic and stoichiometric cells of 180 atoms, with no surface and no hydrogen of their own. A learned potential cooled each from a melt, at 10 K/ps from 1,900 to 700 K, at no pressure. r²SCAN relaxed the cells to zero pressure, though a cube keeps a shear stress of about 1 GPa, and aged them: it put a vacancy (neutral, and +2) or a proton at each O, or a hydride beside each metal atom, relaxed, undid that and relaxed again, and kept any form that was over 0.04 eV lower with no O–O or metal–metal bond. A wider search can still find lower ones. A sputtered or ALD film isn't made so, and its structure may differ.", "known_errors": "An initial-state shift can have the wrong sign beside a defect: in our first 450 or so defects, r²SCAN's hole added 0.4 to 1.0 eV at a hydroxyl, and took 0.3 to 1.0 eV from a metal with trapped electrons, 0.2 ± 0.1 from a hydride's metal and 0.1 ± 0.2 from an O beside a vacancy. Beside a charged defect that was alone, with no free carriers, the shifts would be roughly 0.2 eV higher for each positive charge and lower for each negative one, which can be 100% of them, and that isn't added. The few drawn atoms leave the zero of the shifts with a hole unsure by about 0.04 eV, or 8% of a shift of 0.5 eV. In five defects' cells, a cutoff of 600 eV or four k-points moved r²SCAN's shifts by at most 0.01 eV, or 2% of their mean size. Between gases, such shifts were within about 5% of those of PySCF with all electrons, though each metal had only two or three gases. No larger cell was tried, and no second code has repeated a film.", "lab_check": "Against hydroxyls' measured O 1s shifts in eight crystalline hydroxides and oxyhydroxides, r²SCAN's were 14% (0.16 eV) off on average, mostly too small, which passes our bar of 25%. LAK's and HSE06's were 12% off. In amorphous InGaZnO₄, ZnGa₂O₄ and ZnAl₂O₄, seven separations of O 1s from a metal's line, less the same in that metal's own oxide, were 92% (0.23 eV) off in r²SCAN, which misses that bar, though the sources themselves scatter by 0.1 to 0.3 eV. The shifts of metal–metal bonds in GaSe and InSe had the right sign and were 33% too small, but are too few for a test. No shift at a vacancy or a hydride was checked.", "series": "XPS shifts: perfect cells of amorphous Ga₂O₃", "cell": {"name": "cell 2", "atoms": "Ga72 O108", "side_Å": 12.88, "film's_density_g/cm³": 5.26}, "atoms": [{"line": "Ga 2p of atom 1", "neighbours": "O at 1.87, 1.90, 1.91, 1.96 and 1.99 Å; nearest metal Ga at 2.88 Å", "initial-state_shift_in_r²SCAN_eV": -0.08, "shift_with_the_hole_eV": {"r²SCAN": -0.07, "LAK": -0.06, "HSE06": -0.06}}, {"line": "Ga 2p of atom 60", "neighbours": "O at 1.86, 1.88, 1.89, 1.93 and 2.06 Å; nearest metal Ga at 2.88 Å", "initial-state_shift_in_r²SCAN_eV": -0.19, "shift_with_the_hole_eV": {"r²SCAN": -0.2, "LAK": -0.21, "HSE06": -0.2}}, {"line": "O 1s of atom 79", "neighbours_(and_how_many_O_each_metal_has)": "Ga at 1.83 Å (4 O), Ga at 1.92 Å (5 O), Ga at 1.93 Å (4 O)", "initial-state_shift_in_r²SCAN_eV": 0.19, "shift_with_the_hole_eV": {"r²SCAN": 0.23, "LAK": 0.23, "HSE06": 0.24}}, {"line": "O 1s of atom 84", "neighbours_(and_how_many_O_each_metal_has)": "Ga at 1.83 Å (4 O), Ga at 1.87 Å (4 O), Ga at 1.92 Å (5 O)", "initial-state_shift_in_r²SCAN_eV": -0.16, "shift_with_the_hole_eV": {"r²SCAN": -0.05, "LAK": -0.07, "HSE06": -0.06}}, {"line": "O 1s of atom 88", "neighbours_(and_how_many_O_each_metal_has)": "Ga at 1.90 Å (4 O), Ga at 1.93 Å (5 O), Ga at 1.93 Å (4 O)", "initial-state_shift_in_r²SCAN_eV": 0.47, "shift_with_the_hole_eV": {"r²SCAN": 0.37, "LAK": 0.4, "HSE06": 0.38}}, {"line": "O 1s of atom 93", "neighbours_(and_how_many_O_each_metal_has)": "Ga at 1.97 Å (4 O), Ga at 2.00 Å (5 O), Ga at 2.03 Å (5 O), Ga at 2.24 Å (5 O)", "initial-state_shift_in_r²SCAN_eV": 0.6, "shift_with_the_hole_eV": {"r²SCAN": 0.34, "LAK": 0.35, "HSE06": 0.34}}, {"line": "O 1s of atom 103", "neighbours_(and_how_many_O_each_metal_has)": "Ga at 1.83 Å (4 O), Ga at 1.91 Å (5 O), Ga at 1.93 Å (6 O)", "initial-state_shift_in_r²SCAN_eV": 0.01, "shift_with_the_hole_eV": {"r²SCAN": 0.06, "LAK": 0.06, "HSE06": 0.06}}, {"line": "O 1s of atom 133", "neighbours_(and_how_many_O_each_metal_has)": "Ga at 1.85 Å (4 O), Ga at 1.86 Å (4 O), Ga at 1.88 Å (4 O)", "initial-state_shift_in_r²SCAN_eV": 0.28, "shift_with_the_hole_eV": {"r²SCAN": 0.37, "LAK": 0.38, "HSE06": 0.38}}, {"line": "O 1s of atom 153", "neighbours_(and_how_many_O_each_metal_has)": "Ga at 1.82 Å (4 O), Ga at 1.88 Å (5 O), Ga at 1.97 Å (6 O)", "initial-state_shift_in_r²SCAN_eV": 0.14, "shift_with_the_hole_eV": {"r²SCAN": 0.18, "LAK": 0.16, "HSE06": 0.16}}, {"line": "O 1s of atom 166", "neighbours_(and_how_many_O_each_metal_has)": "Ga at 1.86 Å (4 O), Ga at 1.88 Å (4 O), Ga at 1.94 Å (6 O)", "initial-state_shift_in_r²SCAN_eV": 0.52, "shift_with_the_hole_eV": {"r²SCAN": 0.55, "LAK": 0.55, "HSE06": 0.56}}], "initial-state_shifts_of_all_its_atoms_in_r²SCAN_eV": {"Ga": {"atoms": 72, "standard_deviation": 0.26, "least": -0.67, "most": 0.92, "mean_by_neighbours,_where_three_or_more_have_them": {"the 32 with 4 O": 0.07, "the 35 with 5 O": -0.05, "the 5 with 6 O": -0.06}}, "O": {"atoms": 108, "standard_deviation": 0.37, "least": -1.08, "most": 0.86, "mean_by_neighbours,_where_three_or_more_have_them": {"the 3 with Ga2": -0.77, "the 93 with Ga3": 0.02, "the 12 with Ga4": 0.05}}}, "mean_binding_energy_of_O_1s_less_a_metal_line's,_less_the_same_in_its_crystalline_oxide_eV": {"Ga 2p, against β-Ga₂O₃": {"r²SCAN": -0.12, "LAK": -0.1, "HSE06": -0.1}}, "mean_seconds_for_one_hole_on_16_vCPUs,_with_the_last_two_starting_from_r²SCAN's_orbitals": {"the start in PBEsol": 295, "r²SCAN": 370, "LAK": 362, "HSE06": 2698}, "run_times": ["r²SCAN ground state, with core levels and field gradients, in VASP (180 atoms): 594 s on 16 vCPUs (AMD EPYC).", "single points with a core hole in r²SCAN, then LAK, then HSE06, in VASP, 10 runs (180 atoms): 2,492 to 4,868 s each on 16 vCPUs (AMD EPYC, Intel Xeon).", "LAK ground state, with core levels and field gradients, in VASP (180 atoms): 1,126 s on 16 vCPUs (AMD EPYC).", "HSE06 ground state, with core levels and field gradients, in VASP (180 atoms): 1,926 s on 16 vCPUs (AMD EPYC)."]}